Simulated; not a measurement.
{"material": "amorphous SiO₂/largely crystalline HfO₂ with an oxide layer of 75% Li and 25% Pr", "family": "dipole layers between amorphous silica and largely crystalline hafnia", "design": {"dopant": "Pr", "codopant": "Li", "share": 75}, "added_cations_1e14_per_cm2": {"Li": 5.44, "Pr": 1.81}, "method": "Learned potentials made this structure. NEP89 quenched the two films, and PET-MAD relaxed them, and then, with every mass set to 25 u, melted the middle of the stack at 5000 K, held it at 3200 K for 4.5 ps, cooled it to 1400 K in 9 ps and then to 100 K, and relaxed it. r²SCAN in our DFT code at 500 eV (PAW, Γ point, dipole correction) then relaxed it for up to 12 steps, towards 0.12 eV/Å. Atoms tagged 0 stayed where the potentials put them, and those tagged 2 moved as one body. The undoped stacks' and crystalline oxides' values were calculated beforehand in our DFT code, with the same PAW files. A threshold shift is the vacuum step of a blank, which is the same stack with a layer of HfO₂, less this stack's. The learned potential is poor for open 4f shells, so it melted La in place of Pr, and only the DFT relaxation tells the two apart. There Pr is trivalent, with its 4f electrons held in the core, so their levels are left out of the gap.", "check_against_measurements": "This method missed its check: for six elements, differences between mean shifts were 0.32 V off, where 0.25 was allowed and predicting no change gives 0.44. That supports a large change's direction, and not its size. The other quantities are unchecked. No measured shift was compared for Li. No measured shift was compared for Pr.", "limits": "There is no silicon channel, gate metal or fixed charge, and the layer was put at the interface by hand. The potentials have no explicit long-range electrostatics. PET-MAD's energies favour large dipoles more than r²SCAN's do, so it probably exaggerates differences between layers. The slab's free faces can set its gap. The melt's height is fixed by an assumed volume for each oxide, which the added thickness mostly repeats.", "note": "This is one small glass. Its step scatters from glass to glass by 0.6 to 1.2 V, depending on the layer, so only the mean of many is a prediction. A state's shares are as our DFT code divides it among the atoms, and another division would give other shares.", "caution": "Some of these results are doubtful; see the notes after them.", "zero_of_the_shifts": "The blank only adds HfO₂ to HfO₂, which should shift nothing, yet its vacuum step lies 0.26 ± 0.05 V from that of the stack with no layer, for an unknown cause. So the zero of these shifts is unsure by about that much, and those from the blank were mostly more negative than the measured ones.", "threshold_shift_of_all_cells_V": {"mean": -0.906, "standard_error": 0.068, "cells": 128, "mean_from_the_stack_with_no_layer": -0.641}, "r2SCAN": {"vacuum_step_hafnia_less_silica_eV": 0.89, "slab_gap_eV": 3.164, "highest_filled_state_shares": {"O": 0.95, "Si": 0.01, "Hf": 0.03, "Li": 0.01, "Pr": 0.0}, "lowest_empty_state_shares": {"O": 0.72, "Si": 0.22, "Hf": 0.0, "Li": 0.05, "Pr": 0.0}, "threshold_shift_V": -2.667, "largest_force_left_eV_per_angstrom": 0.766, "dopants": {"Li": {"effective_coordination_number": 2.96, "oxygen_bond_angstrom": 1.958, "share_of_its_oxygens_on_Si": 0.89, "share_of_its_oxygens_on_Hf": 0.33}, "Pr": {"effective_coordination_number": 6.36, "oxygen_bond_angstrom": 2.45, "share_of_its_oxygens_on_Si": 0.73, "share_of_its_oxygens_on_Hf": 0.53}}, "Si_O_Si_bridges": 40, "oxygens_on_one_Si": 16, "O_O_bonds": 0}, "structure_from_the_learned_potentials": {"cell_angstrom": [10.5, 10.5, 28.0], "elements": "O O Si O Si Si Si O O O O Si O O O O O O O Si O Si O Si O Si Si O O Si O Si O O O O O Si O O Si O Si Si O O Si O O O O Si Si O O O Si O Si O O O O O O O O Si O Si Si O O O O O Hf O O Hf Hf Hf O O Hf O O O O O Hf O O Hf Hf Hf Hf O O O O O Hf O Hf O O O Hf O O O O O O O Hf Hf Hf Hf Hf O Hf Hf O O O O O O Hf O O Hf O O O Hf O O Hf O O O O Li O Li Pr Li Li O Li Li O O Pr O", "tags": "10101110010010010110101010010010010000111011101000000100111001110110001011212111111121122221121212111121122121122222111111212111111121111221111111111111111111", "positions_angstrom": [[3.588, 1.247, 9.972], [4.858, 1.587, 7.637], [4.975, 6.815, 9.539], [4.294, 5.002, 6.715], [7.446, 2.63, 12.342], [2.709, 0.467, 11.188], [3.245, 5.636, 11.853], [9.667, 4.363, 6.119], [8.791, 8.791, 8.263], [7.948, 3.898, 13.25], [9.619, 6.216, 7.783], [8.195, 3.984, 6.74], [4.451, 5.84, 10.69], [8.882, 0.385, 5.168], [7.023, 5.058, 6.384], [10.254, 3.57, 10.092], [2.601, 3.229, 5.903], [1.834, 9.79, 10.572], [3.802, 10.481, 12.268], [2.325, 1.642, 6.004], [9.913, 6.073, 12.473], [7.65, 1.052, 6.014], [3.832, 4.754, 13.18], [9.894, 7.629, 8.519], [1.697, 1.625, 11.784], [5.708, 5.776, 6.972], [1.197, 8.036, 6.243], [7.21, 9.794, 14.207], [0.794, 8.129, 7.841], [0.125, 5.529, 6.689], [5.752, 8.123, 10.082], [8.999, 10.402, 8.268], [2.305, 1.253, 7.607], [2.911, 7.146, 12.287], [0.942, 1.291, 5.261], [7.701, 0.554, 7.566], [5.988, 5.991, 8.559], [3.509, 1.893, 8.514], [7.104, 10.074, 11.088], [8.008, 7.626, 11.434], [3.303, 3.844, 14.443], [0.524, 9.231, 5.391], [6.694, 8.498, 11.323], [1.31, 1.85, 13.381], [7.584, 3.0, 10.738], [8.339, 3.732, 8.337], [6.368, 8.401, 14.275], [3.242, 3.494, 8.523], [4.696, 9.592, 7.08], [5.389, 7.23, 6.31], [7.774, 2.646, 5.961], [4.857, 0.524, 6.379], [4.173, 8.086, 6.988], [8.364, 5.385, 10.334], [3.883, 7.493, 8.481], [3.593, 0.827, 5.395], [8.713, 3.846, 9.905], [2.046, 4.489, 15.217], [9.115, 6.523, 11.132], [1.544, 5.079, 7.349], [6.196, 0.616, 5.48], [8.584, 1.404, 12.354], [2.069, 4.821, 11.183], [10.171, 7.308, 10.09], [0.556, 6.672, 5.622], [9.222, 0.407, 9.781], [4.486, 3.402, 15.461], [10.387, 0.167, 5.748], [2.803, 8.039, 6.127], [2.924, 4.26, 7.118], [8.655, 0.153, 11.308], [10.269, 0.291, 7.358], [5.154, 3.193, 19.659], [9.165, 3.146, 17.438], [6.274, 4.888, 21.008], [0.363, 3.183, 13.352], [1.999, 6.634, 21.985], [5.228, 6.566, 19.601], [4.009, 4.791, 17.988], [8.871, 5.349, 17.663], [9.636, 4.632, 13.896], [2.193, 0.494, 17.768], [1.96, 8.032, 14.708], [8.776, 8.464, 19.982], [9.684, 1.385, 21.763], [8.7, 1.687, 15.11], [8.924, 1.76, 19.99], [6.272, 1.387, 21.016], [8.47, 3.135, 22.11], [3.329, 8.386, 21.946], [7.162, 6.64, 20.39], [1.623, 2.532, 17.505], [0.693, 0.517, 13.981], [1.999, 10.131, 21.989], [4.234, 8.368, 20.035], [7.163, 3.136, 20.391], [0.028, 2.736, 18.799], [8.468, 6.63, 22.105], [4.267, 8.132, 17.952], [9.093, 10.06, 16.426], [6.024, 2.017, 12.704], [9.652, 7.328, 17.61], [9.686, 4.886, 21.75], [1.987, 6.633, 16.884], [5.487, 6.321, 17.488], [3.325, 1.383, 21.936], [0.248, 3.127, 21.047], [3.171, 10.345, 16.168], [7.163, 10.137, 20.393], [8.675, 4.802, 19.86], [2.833, 6.618, 20.163], [8.468, 10.131, 22.116], [0.247, 6.633, 21.049], [0.246, 10.131, 21.058], [6.272, 8.387, 21.017], [0.959, 4.88, 22.823], [4.168, 4.89, 20.194], [4.306, 1.357, 20.146], [8.075, 1.379, 16.981], [5.354, 2.996, 17.434], [2.082, 4.7, 17.202], [7.86, 10.347, 18.519], [9.684, 8.386, 21.759], [3.384, 8.221, 16.097], [3.327, 4.887, 21.935], [6.187, 1.496, 16.307], [0.208, 0.69, 18.467], [2.714, 10.237, 19.893], [6.626, 4.681, 16.997], [9.933, 8.441, 14.481], [0.373, 7.57, 16.004], [5.225, 10.117, 19.671], [0.959, 1.386, 22.832], [9.177, 10.396, 14.372], [1.076, 9.12, 17.259], [4.511, 6.528, 15.817], [7.02, 2.477, 18.448], [1.998, 3.132, 21.983], [0.958, 8.38, 22.83], [4.878, 8.918, 14.79], [9.667, 9.349, 18.227], [0.383, 4.765, 18.287], [7.378, 6.638, 18.372], [2.67, 3.194, 20.135], [5.872, 8.211, 12.661], [1.231, 4.643, 9.604], [9.536, 9.678, 12.18], [5.42, 0.822, 11.388], [0.996, 8.431, 12.651], [1.53, 9.854, 8.809], [4.049, 8.537, 12.848], [3.953, 1.558, 18.13], [0.942, 3.407, 11.448], [5.8, 5.588, 14.714], [6.955, 7.078, 14.882], [2.767, 2.324, 13.983], [4.826, 0.858, 14.567], [9.731, 5.524, 15.677]]}, "structure_after_r2SCAN": {"cell_angstrom": [10.5, 10.5, 28.0], "elements": "O O Si O Si Si Si O O O O Si O O O O O O O Si O Si O Si O Si Si O O Si O Si O O O O O Si O O Si O Si Si O O Si O O O O Si Si O O O Si O Si O O O O O O O O Si O Si Si O O O O O Hf O O Hf Hf Hf O O Hf O O O O O Hf O O Hf Hf Hf Hf O O O O O Hf O Hf O O O Hf O O O O O O O Hf Hf Hf Hf Hf O Hf Hf O O O O O O Hf O O Hf O O O Hf O O Hf O O O O Li O Li Pr Li Li O Li Li O O Pr O", "tags": "10101110010010010110101010010010010000111011101000000100111001110110001011212111111121122221121212111121122121122222111111212111111121111221111111111111111111", "positions_angstrom": [[3.63, 1.212, 9.937], [4.858, 1.587, 7.637], [5.004, 6.848, 9.55], [4.294, 5.002, 6.715], [7.397, 2.834, 12.24], [2.736, 0.574, 11.225], [3.222, 5.88, 11.721], [9.667, 4.363, 6.119], [8.791, 8.791, 8.263], [7.906, 4.148, 13.037], [9.619, 6.216, 7.783], [8.195, 3.984, 6.74], [4.482, 5.823, 10.64], [8.882, 0.385, 5.168], [7.023, 5.058, 6.384], [10.269, 3.687, 10.041], [2.601, 3.229, 5.903], [1.789, 9.92, 10.657], [3.845, 10.661, 12.304], [2.325, 1.642, 6.004], [9.944, 6.185, 12.515], [7.65, 1.052, 6.014], [3.74, 5.015, 13.042], [9.894, 7.629, 8.519], [1.842, 1.872, 11.7], [5.708, 5.776, 6.972], [1.197, 8.036, 6.243], [7.254, 10.254, 14.233], [0.794, 8.129, 7.841], [0.125, 5.529, 6.689], [5.732, 8.12, 10.238], [8.999, 10.402, 8.268], [2.305, 1.253, 7.607], [3.043, 7.431, 12.092], [0.942, 1.291, 5.261], [7.701, 0.554, 7.566], [5.988, 5.991, 8.559], [3.509, 1.893, 8.514], [7.087, 10.137, 11.134], [8.057, 7.714, 11.415], [3.254, 4.215, 14.367], [0.524, 9.231, 5.391], [6.716, 8.554, 11.445], [1.418, 2.149, 13.264], [7.571, 3.042, 10.624], [8.339, 3.732, 8.337], [6.359, 8.921, 14.452], [3.242, 3.494, 8.523], [4.696, 9.592, 7.08], [5.389, 7.23, 6.31], [7.774, 2.646, 5.961], [4.857, 0.524, 6.379], [4.173, 8.086, 6.988], [8.349, 5.456, 10.324], [3.883, 7.493, 8.481], [3.593, 0.827, 5.395], [8.72, 3.933, 9.885], [2.006, 4.907, 15.111], [9.124, 6.537, 11.197], [1.544, 5.079, 7.349], [6.196, 0.616, 5.48], [8.523, 1.562, 12.327], [1.973, 5.214, 11.01], [10.178, 7.326, 10.087], [0.556, 6.672, 5.622], [9.179, 0.48, 9.753], [4.468, 3.898, 15.389], [10.387, 0.167, 5.748], [2.803, 8.039, 6.127], [2.924, 4.26, 7.118], [8.612, 0.284, 11.289], [10.269, 0.291, 7.358], [5.382, 3.829, 19.479], [9.379, 3.713, 17.269], [6.505, 5.525, 20.818], [0.496, 3.478, 13.177], [2.23, 7.271, 21.795], [5.467, 7.235, 19.373], [4.198, 5.39, 17.851], [9.04, 5.878, 17.533], [9.556, 4.344, 14.167], [2.399, 1.088, 17.658], [1.972, 8.373, 14.469], [9.021, 9.086, 19.772], [9.916, 2.022, 21.573], [9.088, 2.525, 14.915], [9.137, 2.378, 19.794], [6.504, 2.024, 20.825], [8.702, 3.772, 21.92], [3.56, 9.023, 21.756], [7.393, 7.277, 20.2], [1.829, 3.093, 17.375], [0.758, 0.862, 13.897], [2.231, 10.768, 21.798], [4.469, 9.0, 19.856], [7.394, 3.773, 20.2], [0.246, 3.32, 18.656], [8.7, 7.266, 21.915], [4.395, 8.764, 17.745], [9.278, 10.747, 16.218], [5.972, 2.238, 12.597], [9.776, 7.854, 17.384], [9.917, 5.523, 21.56], [2.02, 7.126, 16.77], [5.69, 7.099, 17.178], [3.556, 2.02, 21.746], [0.479, 3.764, 20.857], [3.198, 10.912, 16.008], [7.394, 10.774, 20.203], [8.915, 5.38, 19.684], [3.068, 7.265, 19.986], [8.699, 10.768, 21.926], [0.478, 7.27, 20.859], [0.478, 10.768, 20.868], [6.503, 9.024, 20.827], [1.191, 5.518, 22.633], [4.424, 5.555, 20.004], [4.539, 1.997, 19.966], [8.242, 2.005, 16.859], [5.53, 3.663, 17.265], [2.31, 5.213, 17.076], [8.074, 10.965, 18.314], [9.916, 9.023, 21.569], [3.241, 8.761, 16.027], [3.558, 5.524, 21.745], [6.443, 2.19, 16.059], [0.414, 1.237, 18.288], [2.938, 10.867, 19.713], [6.702, 5.306, 16.669], [9.92, 8.862, 14.391], [0.375, 7.768, 15.74], [5.458, 10.752, 19.477], [1.19, 2.023, 22.642], [9.314, 10.746, 14.21], [1.248, 9.553, 17.039], [4.396, 7.013, 15.676], [7.228, 3.125, 18.255], [2.229, 3.769, 21.793], [1.189, 9.017, 22.64], [4.838, 9.448, 14.747], [9.906, 9.902, 17.958], [0.599, 5.311, 18.145], [7.593, 7.132, 18.213], [2.902, 3.822, 19.947], [6.062, 8.325, 12.907], [1.109, 4.878, 9.508], [9.586, 9.892, 12.134], [5.397, 0.922, 11.388], [0.908, 8.37, 12.419], [1.462, 10.086, 8.87], [4.002, 8.76, 12.996], [4.178, 2.153, 17.934], [0.967, 3.754, 11.386], [5.784, 5.972, 14.739], [6.815, 7.823, 15.495], [2.817, 2.648, 13.97], [4.888, 1.322, 14.554], [9.789, 5.926, 15.529]]}, "notes_on_the_results": {"known_limit": "Where our DFT code holds a lanthanide's 4f shell in the core, it uses pslibrary's PAW files with an added f projector. That projector was set by agreement with VASP, so a repeat in VASP isn't wholly independent. "}, "run_times": ["melt and quench of 2 cells with the learned potential PET-MAD, 64 runs (158 atoms): 2,025 to 6,160 s each on 4 vCPUs (AMD EPYC, Intel Xeon).", "r²SCAN relaxation in our DFT code, 128 runs (158 atoms): 114 to 981 s each on 16 vCPUs (AMD EPYC, Intel Xeon).", "HSE06 single point in our DFT code, 4 runs (158 atoms): 711 to 928 s each on 16 vCPUs (Intel Xeon)."]}